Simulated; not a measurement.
{"formula": "WMoS4", "space_group": "Cmm2", "property": "band gap under pressure", "method": {"name": "r²SCAN+rVV10, from cells of slightly less and more volume with the shape and atoms relaxed, at 0 K", "program": "dft", "known_error": "In our tests of r²SCAN on nine mostly stiff crystals without moments, the gap's dE/d ln V was on average 1.0 eV from the measured one and its dE/dP 7 meV per GPa, though a soft crystal's error per GPa can be many times that."}, "notes": ["Its molecules, chains or layers are only weakly bound to one another, so the modulus, and any slope per GPa, is rough.", "The slopes leave out spin–orbit coupling, which can change them."], "caution": "Some of these results are doubtful; see the notes after them.", "values": {"gap_slope_with_pressure_meV_per_GPa": -105, "gap_slope_with_log_volume_eV": 3.86, "least_direct_gap_slope_with_log_volume_eV": -0.13, "hydrostatic_bulk_modulus_GPa": 36.8}, "structure": {"cell": {"a": 3.179, "b": 12.644, "c": 5.488}, "sites": [["W", "2a", 0, 0, 0], ["Mo", "2b", 0, 0.5, 0.4978], ["S", "4e", 0, 0.1233, 0.3318], ["S", "4e", 0, 0.3769, 0.833]], "relaxed_in": "r²SCAN+rVV10", "starting_structure": "a calculated one from the Open Quantum Materials Database"}, "ground_state": {"method": "r²SCAN+rVV10", "program": "dft", "energy_above_hull_meV_per_atom": 3, "band_gap_eV": 1.07, "band_gap_with_spin_orbit_eV": 1.02, "magnetic_order": "none"}, "notes_on_the_results": {"notes": ["With 2% less and more volume (steps of 0.02 in ln V), and the shape and atoms relaxed, the pressure changes by +0.84 and −0.63 GPa, which is a bulk modulus of 36.8 GPa. Each 1% of volume changes a by 0.07%, b by 0.83% and c by 0.11%.", "The r²SCAN+rVV10 gap changes by −80 meV when squeezed and by +74 meV when stretched, so dE/d ln V is 3.86 eV and dE/dP is −105.0 meV per GPa.", "The least direct gap changes by +2 meV when squeezed and by −3 meV when stretched, so its dE/d ln V is −0.13 eV and its dE/dP is 3.5 meV per GPa.", "In this method a strain lowers the structure's energy, so it is mechanically unstable, and these results are for it with its symmetry kept.", "A slope of under 1 eV in the volume is within the method's error, so even its sign is unsure.", "The remaining notes are on the crystal's structure and ground state.", "At its size, the gap in r²SCAN+rVV10 is typically 20 to 40% too narrow, by our tests, and can be under half the real one."]}, "run_times": {"this_property": ["r²SCAN+rVV10 relaxation in a fixed cell, 6 runs (6 atoms, 360 k-points): from 5 s (1 step) to 11 s (5 steps) on 16 vCPUs (AMD EPYC), summing to 48 s.", "r²SCAN+rVV10 single point with band energies, 3 runs (6 atoms, 120 k-points, bands at 66 k-points): 9 to 13 s each on 4 vCPUs (AMD EPYC), summing to 34 s.", "Together these used 15 vCPU-minutes."]}}